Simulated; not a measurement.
{"formula": "ZnInAlSe4", "space_group": "I-4", "property": "large polarons", "method": {"name": "r²SCAN+rVV10, by Fröhlich's model and Feynman's solution of it, from the band masses, the Born charges and the vibrations at Γ, with the response to a field in r²SCAN", "program": "dft", "known_error": "In our tests on six simple semiconductors and halides, the electrons' coupling lay within 20% of the value that follows from measurements in five (listed by Devreese, arXiv:cond-mat/0004497) and was half of it in CuCl (whose measured phonon we took from memory), and holes, edges of d or f bands and compounds of Pb, Bi or Po weren't tested."}, "notes": ["Spin–orbit coupling is left out. Where an edge is made of the levels of In or Se, other than s levels, it can change that carrier's mass severalfold, and the other values change with the mass.", "Masses are in electron masses, at the polar phonons' energy from each band edge, and α is the Fröhlich coupling. The model leaves out short-range forces, which can trap a carrier whatever its α.", "The remaining notes are on the crystal's structure and ground state.", "The gap in r²SCAN+rVV10 is typically 20 to 30% too narrow, by our tests."], "values": {"electron_frohlich_coupling": 0.522, "electron_polaron_binding_meV": 15, "electron_polaron_mass_m_e": 0.21, "hole_frohlich_coupling": 1.04, "hole_polaron_binding_meV": 30, "hole_polaron_mass_m_e": 0.86, "mean_longitudinal_polar_phonon_meV": 28}, "structure": {"cell": {"a": 5.599, "c": 11.249}, "sites": [["Zn", "2a", 0, 0, 0], ["In", "2c", 0, 0.5, 0.25], ["Al", "2d", 0, 0.5, 0.75], ["Se", "8g", 0.2208, 0.2523, 0.6148]], "relaxed_in": "r²SCAN+rVV10", "starting_structure": "a calculated one from the Alexandria database"}, "ground_state": {"method": "r²SCAN+rVV10", "program": "dft", "energy_above_hull_meV_per_atom": 1, "magnetic_order": "none"}, "notes_on_the_results": {"notes": ["ε∞ is 6.27 and ε₀ is 9.41, and 1/ε∞ − 1/ε₀, as a mean over directions, is 0.0532. The longitudinal polar modes that screen most lie between 13 and 49 meV. One mean stands for them only roughly.", "Electrons, at Γ: the conductivity mass is 0.19, and α uses ⟨√m⟩² = 0.19. Summed over the polar modes, α is 0.52, and with a mean phonon of 28 meV the length √(ħ/2mω) is 27.0 Å. The polaron is bound by 14.7 meV, and its mass is 0.21.", "Holes, at Γ: the conductivity mass is 0.66, and α uses ⟨√m⟩² = 0.75, over 2 bands. Summed over the polar modes, α is 1.04, and with a mean phonon of 28 meV the length √(ħ/2mω) is 13.4 Å. The polaron is bound by 29.8 meV, and its mass is 0.86. With the band's anisotropy, the coupling adds to the polaron's mass, to first order, as α = 1.46 would in a round band. By direction and band, the masses run from about 0.16 to 8.6 or more, so one mass stands for them only roughly. The band is no ellipsoid, and by a rough estimate its warping could change the polaron's mass by a tenth to a fifth.", "Each band within 0.12 eV of an edge is calculated out to 0.4 Å⁻¹ from it, and interpolated smoothly between the calculated directions. The conductivity mass is from the carriers' mean squared speed in those bands, by Boltzmann's weights. Their kT is set to two fifths of the phonons' energy, so that a parabolic band's current would be carried at that energy.", "For the coupling and the range of masses, a band is taken as a parabola in each direction, which understates α and the polaron's mass where it flattens further out. Where it doesn't reach the phonons' energy, the parabola is fitted where it comes nearest to that, and is rough. In the coupling, a split-off band counts by its Boltzmann factor at 300 K, or is left out if it's over 0.04 eV away and flat in some direction. A polaron's mass is the conductivity mass times the factor that Feynman's whole solution gives for the ellipsoid that best fits its band."]}, "run_times": {"this_property": ["r²SCAN+rVV10 finite-difference Γ-point phonons with their ground state (7 atoms, 75 k-points): 42 s on 16 vCPUs (Intel Xeon).", "r²SCAN DFPT permittivity and Born charges with their ground state (7 atoms, 75 k-points, further k-points of its own for the field's response): 23 s on 16 vCPUs (Intel Xeon).", "r²SCAN+rVV10 single point with band energies (7 atoms, 4×4×4 k-mesh, bands at 49 k-points): 26 s on 4 vCPUs (Intel Xeon).", "r²SCAN+rVV10 single point with band energies (7 atoms, 4×4×4 k-mesh, bands at 169 k-points): 22 s on 4 vCPUs (Intel Xeon).", "Together these used 21 vCPU-minutes."]}}